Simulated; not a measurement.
{"molecule": "Rh(PH3)", "what": "The cross section and rate for the ionisation of (phosphine)rhodium by electrons, with its polarisability, in the gas", "formula": "H3PRh", "ligands": {"PH3": "phosphine"}, "about": "Each species is calculated as one molecule in vacuum, in its lowest form found. Molecules are chosen to fill series, and some have never been made.", "series": ["The ions of M(PH3), in the gas", "The ions of RhL (L neutral), in the gas"], "method": {"structure": "The lowest form found of the neutral, a doublet, from starts that the learned potential OrbMol-v2 proposed. It was relaxed in ωB97X-D3(BJ), in PySCF.", "cross_section": "The binary-encounter-Bethe (BEB) model of Kim and Rudd (Phys. Rev. A 50, 3954), a formula with no fitted constant, on the binding and kinetic energies of Hartree–Fock orbitals from PySCF 2.15.1. Those are in def2-TZVP. The level with the largest share (99%) of the orbital that ωB97X-D3(BJ)'s ion lacks is moved to ωB97M-V's vertical ionisation energy, as is any that lies above that, and the others keep Hartree–Fock's energies, which are often too deep. The rates depend strongly on those levels, so they're rougher than the peak. It's the total over all the ions that a collision gives, but leaves out excitation followed by autoionisation. Orbitals of like energies are listed together. Atoms beyond Ne have that basis uncontracted, and SBKJC core potentials, after Huo and Kim (Chem. Phys. Lett. 319, 576). Ionisation from those cores is left out.", "on_G₀W₀'s_levels": "The same sum, on ωB97X-D3(BJ)'s orbitals in that basis, with their binding energies from PySCF's G₀W₀ (density-fitted, by analytic continuation), and with no level moved. Each estimates a band of the photoelectron spectrum, without spin–orbit coupling, though beyond about 20 eV a real band often breaks up into satellites. Levels that DFT puts deeper than 40 eV only keep DFT's energies, and are marked so. A level's make-up is Löwdin's, in the free atoms' orbitals. Each spin has levels of its own, which only roughly stand for the ion's multiplets.", "dipole_and_polarisability": "ωB97M-V without its VV10 term, in PySCF, with all electrons in x2c-TZVPPall and diffuse functions. The polarisability is the electronic part alone, from the dipole in small static fields."}, "checks_against_measurements": ["On 1 measured peak cross section of a transition metal's compound, BEB on Hartree–Fock's levels is off by 0.30 Å² (2.0%), but that is too few to judge. BEB on G₀W₀'s levels is off by 9.7%.", "The rates, and the cross sections away from the peak, aren't checked.", "On 23 measured first photoelectron bands of transition metals' compounds (mostly closed shells), G₀W₀ is off by a mean of 0.25 eV (2.6%) and at most 0.7 eV, which passes the limit of 5% that was set beforehand. Their deeper levels aren't checked.", "On 16 measured polarisabilities (of hydrides, halides, three metallocenes and OsO4), ωB97M-V is off by a mean of 0.31 Å³ (3.6%), which passes the limit of 6% that was set beforehand, as do its trends. It had no case like this one, so this counts as unchecked."], "vertical_ionisation_energy_eV": {"ωB97M-V": 7.03, "PBE0-D3(BJ)": 6.96, "r²SCAN-D4": 7.0, "B2GP-PLYP-D3(BJ)": 7.15, "CCSD(T)": 7.1}, "Hartree–Fock_orbitals_[binding_eV,kinetic_eV,electrons]": [[6.6, 43.5, 1, "moved to the ionisation energy"], [7.8, 44.4, 1], [8.9, 65.5, 2], [9.5, 72.5, 1], [9.9, 69.7, 3], [11.0, 75.0, 1], [12.6, 29.8, 1], [12.9, 36.3, 1], [14.5, 17.6, 4], [23.4, 10.8, 2], [60.0, 64.8, 2], [62.0, 64.3, 2], [63.4, 64.5, 2], [98.1, 43.0, 1], [100.1, 42.8, 1]], "BEB_cross_section_Å²": {"8 eV": 0.139, "10 eV": 0.744, "12 eV": 1.72, "15 eV": 3.29, "20 eV": 5.91, "30 eV": 9.1, "50 eV": 11.3, "70 eV": 11.6, "100 eV": 11.2, "200 eV": 8.79, "500 eV": 5.16, "1000 eV": 3.13}, "its_peak": {"eV": 68, "Å²": 11.6}, "BEB_rate_coefficient_for_Maxwellian_electrons_m³_per_s": {"kT = 2 eV": {"value": 9.3e-16, "with_the_methods'_highest_and_lowest_ionisation_energies": [9e-16, 9.5e-16]}, "kT = 3 eV": {"value": 5.1e-15, "with_the_methods'_highest_and_lowest_ionisation_energies": [5e-15, 5.2e-15]}, "kT = 5 eV": {"value": 2.4e-14, "with_the_methods'_highest_and_lowest_ionisation_energies": [2.4e-14, 2.5e-14]}, "kT = 10 eV": {"value": 1e-13, "with_the_methods'_highest_and_lowest_ionisation_energies": [9.9e-14, 1e-13]}}, "on_G₀W₀'s_levels": {"G₀W₀_levels_[binding_eV,kinetic_eV,electrons,make-up]": [[6.6, 46.7, 1, "59% Rh 4d, 24% Rh 5s"], [7.3, 46.6, 1, "56% Rh 4d, 23% Rh 5s"], [7.8, 67.3, 3, "94% Rh 4d"], [8.3, 68.4, 3, "95% Rh 4d"], [8.9, 73.7, 1, "100% Rh 4d"], [11.8, 31.0, 2, "52% P 3p, 29% Rh 4d"], [13.7, 17.4, 4, "47% H 1s, 47% P 3p"], [20.9, 10.8, 2, "57% P 3s, 36% H 1s"], [54.2, 65.0, 4, "100% Rh 4p", "DFT's"], [55.2, 65.2, 2, "100% Rh 4p", "DFT's"], [87.8, 43.7, 2, "99% Rh 4s", "DFT's"]], "BEB_cross_section_Å²": {"8 eV": 0.297, "10 eV": 1.58, "12 eV": 2.87, "15 eV": 4.92, "20 eV": 7.9, "30 eV": 11.4, "50 eV": 13.7, "70 eV": 13.9, "100 eV": 13.2, "200 eV": 10.3, "500 eV": 5.96, "1000 eV": 3.6}, "its_peak": {"eV": 64, "Å²": 13.9}, "BEB_rate_coefficient_for_Maxwellian_electrons_m³_per_s": {"kT = 2 eV": 1.6e-15, "kT = 3 eV": 8.2e-15, "kT = 5 eV": 3.5e-14, "kT = 10 eV": 1.3e-13}, "agreement": "Its first level, at 6.65 eV, is 5% below ωB97M-V's vertical ionisation energy without its spin–orbit shift. Its peak is 20% above that on Hartree–Fock's levels, and its rate at kT = 3 eV is 59% above theirs."}, "in_ωB97M-V": {"dipole_moment_D": 0.58, "mean_polarisability_Å³": 10.2}, "atoms_in_ωB97X-D3(BJ)_Å": "Rh 0.000 0.000 0.000; P 0.568 1.904 -0.809; H 1.920 2.314 -0.833; H 0.063 3.106 -0.264; H 0.295 2.233 -2.156", "run_times": ["ωB97X-D3(BJ) relaxations of a neutral species, with its vibrations, and its single points in four functionals and with spin–orbit coupling, and its ions at that structure, its Hartree–Fock orbitals and its dipole in small fields, in PySCF (5 atoms): 463 s on 4 vCPUs (AMD EPYC).", "ωB97X-D3(BJ) single points of a neutral and its cation, with the neutral's Hartree–Fock orbitals and G0W0 levels, in PySCF (5 atoms): 25 s on 4 vCPUs (AMD EPYC)."]}